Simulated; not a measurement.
{"formula": "MgTi3Rh4", "space_group": "R-3m", "property": "plasma frequency and Fermi velocity", "method": {"name": "r²SCAN", "program": "The DFT code and BoltzTraP2 26.3.1", "known_error": "In our tests on 28 metals, its plasma frequencies missed the measured ones by 13% in the median and were mostly too high, most of all in the magnets Fe and FeSn, at 1.7 and 2.6 times the measured."}, "notes": ["BoltzTraP2 interpolated the bands from 512 irreducible k-points. The sums over the Fermi surface are at 300 K, without spin–orbit coupling. The plasma frequency is Drude's, unscreened. All electrons are taken to have one mean free path λ, which isn't calculated. Correlations that make electrons heavier are left out."], "structure": {"cell": {"a": 4.367, "c": 21.401}, "sites": [["Mg", "3a", 0, 0, 0], ["Ti", "3b", 0, 0, 0.5], ["Ti", "6c", 0, 0, 0.2527], ["Rh", "6c", 0, 0, 0.129], ["Rh", "6c", 0, 0, 0.3789]], "relaxed_in": "r²SCAN", "starting_structure": "a calculated one from the Alexandria database"}, "values": {"plasma_frequency_eV": 3.64, "rms_fermi_velocity_1e5_m_per_s": 2.59, "resistivity_times_mean_free_path_1e-16_ohm_m2": 10.4, "lowest_plasma_frequency_eV": 3.44, "highest_plasma_frequency_eV": 3.73, "resistivity_times_mean_free_path_along_best_axis_1e-16_ohm_m2": 10.0, "resistivity_times_mean_free_path_along_worst_axis_1e-16_ohm_m2": 11.4}, "ground_state": {"method": "r²SCAN", "program": "dft", "energy_above_hull_meV_per_atom": 22, "magnetic_order": "none"}, "notes_on_the_results": {"notes": ["The plasma frequency is 3.73 eV in the ab plane and 3.44 along c, with a root mean square of 3.64. On their own k-mesh, these sums have 1.11 states per eV and atom at the Fermi level.", "The resistivity times λ is 10.0 × 10⁻¹⁶ Ω m² in the ab plane and 11.4 along c, with a harmonic mean of 10.4."]}, "run_times": {"this_property": ["r²SCAN single point with band energies, 2 runs (8 atoms, 392 k-points): 16 s (bands at 88 k-points) and 21 s (bands at 169 k-points) on 4 vCPUs (AMD EPYC).", "r²SCAN single point with band energies, 3 runs (8 atoms, 392 k-points): from 8 s (bands at 320 k-points) to 12 s (bands at 512 k-points) on 16 vCPUs (AMD EPYC), summing to 31 s.", "BoltzTraP2, band interpolation and Boltzmann transport, 3 runs (8 atoms, 6 bands): from 4 s (88 irreducible k-points) to 5 s (512 irreducible k-points) on 4 vCPUs (AMD EPYC), summing to 13 s.", "Together these used 12 vCPU-minutes."]}}